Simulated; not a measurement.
{"formula": "KNbS2", "space_group": "P6_3/mmc", "property": "band gap under pressure", "method": {"name": "r²SCAN, from cells of slightly less and more volume with the shape and atoms relaxed, at 0 K", "program": "dft", "known_error": "In our tests of r²SCAN on nine mostly stiff crystals without moments, the gap's dE/d ln V was on average 1.0 eV from the measured one and its dE/dP 7 meV per GPa, though a soft crystal's error per GPa can be many times that."}, "caution": "Some of these results are doubtful; see the notes after them.", "values": {"gap_slope_with_pressure_meV_per_GPa": null, "gap_slope_with_log_volume_eV": null, "least_direct_gap_slope_with_log_volume_eV": -2.94, "hydrostatic_bulk_modulus_GPa": 77.5}, "structure": {"cell": {"a": 3.463, "c": 15.542}, "sites": [["K", "2a", 0, 0, 0], ["Nb", "2b", 0, 0, 0.25], ["S", "4f", "1/3", "2/3", 0.1512]], "relaxed_in": "r²SCAN", "starting_structure": "a calculated one from the Materials Project"}, "ground_state": {"method": "r²SCAN", "program": "dft", "energy_above_hull_meV_per_atom": 0, "band_gap_eV": 0.99, "magnetic_order": "none"}, "notes_on_the_results": {"notes": ["With 2% less and more volume (steps of 0.02 in ln V), and the shape and atoms relaxed, the pressure changes by +1.62 and −1.48 GPa, which is a bulk modulus of 77.5 GPa. Each 1% of volume changes a by 0.33% and c by 0.33%.", "The r²SCAN gap changes by +41 meV when squeezed and by −57 meV when stretched. Those make no single slope, as the bottom of the conduction bands moves to another k-point when stretched. The squeezed side alone gives a dE/d ln V of −2.04 eV and the stretched side −2.85, and neither counts as a result.", "The least direct gap changes by +60 meV when squeezed and by −58 meV when stretched, so its dE/d ln V is −2.94 eV and its dE/dP is 37.9 meV per GPa.", "The remaining notes are on the crystal's structure and ground state.", "At its size, the gap in r²SCAN is typically 20 to 40% too narrow, by our tests, and can be under half the real one."]}, "run_times": {"this_property": ["r²SCAN relaxation in a fixed cell, 5 runs (8 atoms, 363 k-points): from 10 s (1 step) to 17 s (3 steps) on 4 vCPUs (AMD EPYC), summing to 63 s.", "r²SCAN single point with band energies, 3 runs (8 atoms, bands at 33 k-points): from 8 s (98 k-points) to 8 s (162 k-points) on 4 vCPUs (AMD EPYC), summing to 24 s.", "Together these used 5.8 vCPU-minutes."]}}